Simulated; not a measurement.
{"title": "A matched pair for the selective deposition of Ru: Ru(EtCp)₂, with SiMe₃(NMe₂) as the inhibitor, on oxidised W and on SiOCH", "precursor": "Ru(EtCp)₂ [bis(ethylcyclopentadienyl)ruthenium]", "inhibitor": "SiMe₃(NMe₂) [(dimethylamino)trimethylsilane]", "co-reactant": "H₂ [hydrogen]", "series": ["Selective deposition: Ru(EtCp)₂ [bis(ethylcyclopentadienyl)ruthenium], after SiMe₃(NMe₂) [(dimethylamino)trimethylsilane], on two surfaces. The first is each member in turn, and the second is methylated amorphous SiO₂ (a model of SiOCH), with 2.8 Si–CH₃ and 1.4 OH per nm²", "Selective deposition: Ru(EtCp)₂ [bis(ethylcyclopentadienyl)ruthenium], after each inhibitor, on two surfaces. The first is amorphous WO₃ with 4.1 OH per nm² (a model of tungsten's native oxide), and the second is methylated amorphous SiO₂ (a model of SiOCH), with 2.8 Si–CH₃ and 1.4 OH per nm²"], "method": "Plane-wave PAW DFT, on periodic slabs. Learned potentials quenched any glass and proposed the poses and paths, and r²SCAN+rVV10 refined the lowest, so it gives the structures, bond lengths and charges. The other functionals' energies are single points on those structures, with hybrids only where the slab has a gap. A lower pose or path may exist, and only a few sorts of first reaction were searched. On a layer those were up to three sorts at what is left of the surface, and one attack on the inhibitor.", "known_errors": "Such calculations failed our test of whether they predict a measured selectivity. A kinetic rule, which we fixed beforehand, turned their energies into a call of growth on one surface, on the other, or with no selectivity. It was right for 22 of 50 published cases (44%), where always saying “no selectivity” is right for 25. Of the 25 selective cases it got 6 and had 3 backwards, and it called 9 of the other 25 selective. Where all the functionals agreed it was right for 19 of 38. On 24 further cases it got 11, as does that same guess. This tests the slabs, the energies and that rule together, and says nothing of any one energy's accuracy. The simpler comparisons of rates that are given here weren't tested themselves, and neither they nor the methods' agreement should be read as a forecast of whether or where a film grows. Each surface is one small, ideal patch, which is taken to stay as it is. A rate is that of the most reactive site that was found, however scarce, so a face with few such sites can seem as reactive as one with many. Steps, grain boundaries, dirt, later reactions, the precursor's decomposition in the gas and the growth of nuclei are left out, so a ratio of first steps' rates isn't a film's selectivity. This method's transition states missed our check against measurements: r²SCAN+rVV10 put 18 of 19, mostly of small molecules on silicon and metals, lower against the gas than experiments do, and was off by 0.38 eV on average (76% of their mean size, or 3.7 decades in a rate at 250 °C), and rev-vdW-DF2 by 0.30 eV (59%). A second check judged r²SCAN+rVV10's mean errors by pass marks that we fixed beforehand. Its measurements are mostly of small molecules, and its desorptions mostly of weakly bound ones, near 200 K. The 55 free-energy barriers to desorption from metals were 22% off, mostly too high, which passes, but is no better than guessing one value for all (rev-vdW-DF2 was 30% off, mostly too low, and misses). Without Au and Ag r²SCAN+rVV10's error is 32%, which would miss. The 31 on bare oxides and graphite were 18% off, which passes (rev-vdW-DF2 was 29% off, and misses). The 20 prefactors of desorption were 1.5 decades off, mostly too high, which only just passes, but is no better than guessing one value for all. The 16 free-energy barriers to a first reaction on metals were 26% off, mostly too low, which misses (rev-vdW-DF2 was 26% off, mostly too low, and misses). The 14 free-energy barriers to a layer's decomposition on metals were 51% off, mostly too high, which misses, and is no better than guessing one value for all (rev-vdW-DF2 was 50% off, and misses). The worst was four times too high, in a perfect layer that left its fragments no free site, and 3 more layers gave no value. The 10 chances that a precursor reacts at a collision were 4.2 decades off, too high in 8, which misses, and is no better than guessing one value for all (rev-vdW-DF2 was 4.0 decades off, too high in 8, and misses). About half of those references are our estimates from the dose that saturates a face, whereas the calculation is for its best site. The 12 chances that H₂ or CH₄ reacts at a collision with a metal were 1.6 decades off, too high in 12, which passes (rev-vdW-DF2 was 1.0 decades off, too high in 10, and passes). The 43 full layers' densities were 27% off, which misses. On metals the outcome was right for 42 of 43 molecules that react on heating, and 18 of 27 that leave whole, which misses. Another 5 of its slowest cases hadn't ended. No rate was checked for a precursor of Mo, Ru or Hf, on a native oxide, or for any precursor on a layer. The SiOCH slab may not be in its lowest form. ", "definitions": "Energies are electronic ones, in eV, with no zero-point term. A binding energy, a top and a reaction energy count from the surface and the molecule apart, and are negative where they lie lower. A reaction's top is its highest saddle, or what stands in for one, and its products may lie higher still. Its barrier is that top above the whole molecule's bound state, as it's given. No barrier was searched between that state and the gas or a path's start, so the desorption barrier is taken as the binding's size. A reaction's values are those of the site where its path was followed, and its product may lie lower at another. A table of the fastest reaction's rates takes each method's own fastest at each temperature. But on a layer each reaction's way in from the gas was followed too, and gives the top where it's the harder step. A layer's loss counts from the intact layer, with any co-reactant apart. It's that of one of the better-held molecules, so a weaker one may go sooner, and the last ones later. A method that has no value for it is given r²SCAN+rVV10's in the fates. Those and the uptakes are a freshly dosed layer's, before any co-reactant. A star marks what is bound to the surface, and ·H a molecule or ligand that has taken up a hydrogen.", "rates": {"about": "Rates are by transition-state theory, from each named method's energies on r²SCAN+rVV10's structures, with a value for each temperature. The spread is the range of the methods' logarithms. rev-vdW-DF2 and optB88-vdW are close kin, so their agreement shows little. Gases are ideal, with their translation, rigid rotation, symmetry number and spin. Calculated vibrations are r²SCAN+rVV10's harmonic ones, of the whole molecule and of the surface's light atoms that it engages. A small imaginary one counts as real, and any under 50 cm⁻¹ is raised to that. Estimated vibrations come from a rule of ours, which turns a gas's rigid motions into soft vibrations and is fitted to calculated ones, so their prefactors are only typical ones. On 919 calculated states, most of them outside that fit, it misses the free energy's thermal part by 12% on average (about 13-fold in a rate at 280 °C), and by far more with bulky ligands, so it's shifted to match a like calculated state where there is one. For a bulky precursor that is bonded or reacting on an insulator's layer, that shift instead comes from fits of ours to how tightly its structure is held, made on about 4,000 calculated states. With each face left out in turn, they miss those states' thermal part by 5% on average (about threefold in a rate at 250 °C). They're less sure in the most crowded states, and at a top that is no saddle. Every site is taken to cover 0.2 nm², to match the calculated one, to ignore its neighbours and to trap each molecule that strikes it while it's empty. Desorption follows from that by detailed balance. “At once” marks a constant over kT/h, about 10¹³ s⁻¹, where this theory fails and no spread is given. A reaction's rate is how fast an unreacted site is converted for good, if that were its only reaction. A product can fall back until its by-product leaves, or until a further step uses it up, which is assumed to take a second. Only the time that a site spends unreacted is counted, so a rate can exceed that step's. A reaction with no barrier, whose product lies below the bound molecule, is taken straight from the gas, with no wait as that molecule, so its rate is an upper limit. A layer's group that leaves as a molecule counts as lost only once it's in the gas. The rate includes the wait for a molecule, so it can't exceed the collisions, and methods that all reach that limit may still differ on the barrier. Tunnelling, other conformers and a weakly bound molecule's free gliding are left out, so the spread isn't the whole error. These are single steps on an ideal face, and not rates of growth.", "celsius": [150, 250, 350], "pressures_Pa": {"precursor": 10, "inhibitor": 100, "co-reactant": 100}}, "surfaces": {"oxidised W": {"is": "amorphous WO₃ with 4.1 OH per nm² (a model of tungsten's native oxide)", "note": "This is one patch of 1.5 nm² of one glass, whose sites differ from each other and from other patches'. All of its W is W(VI), where a real native oxide has lower oxides and the metal beneath it, which can take or give electrons.", "slab's_band_edges_from_the_vacuum_eV": {"r²SCAN+rVV10": {"highest_filled": -8.19, "lowest_empty": -5.36}, "HSE06-D3(BJ)": {"highest_filled": -8.97, "lowest_empty": -5.14}}}, "SiOCH": {"is": "methylated amorphous SiO₂ (a model of SiOCH), with 2.8 Si–CH₃ and 1.4 OH per nm²", "note": "This is one patch of 1.5 nm² of one glass, whose sites differ from each other and from other patches'. It has strained small rings, and hollows about 5 Å deep. Its methyls are all on top, where a real low-k film also has them inside, and often pores.", "slab's_band_edges_from_the_vacuum_eV": {"r²SCAN+rVV10": {"highest_filled": -7.73, "lowest_empty": -1.43}, "HSE06-D3(BJ)": {"highest_filled": -8.57, "lowest_empty": -1.24}}}}, "precursor_on_the_clean_surfaces": {"SiOCH": {"cell": "1.45 nm², 109 atoms before the gas, 1×1 k-points and 540 eV", "whole_molecule": {"shortest_distances_Å": {"its C to the face's H": 2.1}, "bader_charge_of_the_bound_molecule_e": 0.03, "binding_energy_eV": {"r²SCAN+rVV10": -0.84, "rev-vdW-DF2": -0.77, "optB88-vdW": -1.1, "HSE06-D3(BJ)": -0.97, "ωB97M-V": -0.9, "spread": "0.33 eV (39%)"}, "vibrations": "calculated", "desorption": {"log10_prefactor_per_second_at_250_C": 17.3, "log10_rate_constant_per_second": {"r²SCAN+rVV10": [8.6, 10.3, 11.4], "rev-vdW-DF2": [9.3, 10.9, 11.9], "optB88-vdW": [5.5, 7.8, 9.3], "HSE06-D3(BJ)": [7.0, 9.0, 10.3], "ωB97M-V": [7.8, 10.8]}}}, "fastest_reaction_by_r²SCAN+rVV10_at_250_C": {"equation": "O–H* + Ru(EtCp)₂ → O–Ru(EtCp)* + EtCpH", "doubts": ["Some of these results are doubtful; see the notes after them."], "sort": "exchange of its EtCp with the face's O–H", "lengths_at_its_top_Å": {"O–H, parting": 1.24, "H–C, forming": 1.35, "Ru–O, forming": 2.17}, "barrier_eV": {"r²SCAN+rVV10": 2.02, "rev-vdW-DF2": 1.98, "optB88-vdW": 1.91, "HSE06-D3(BJ)": 2.21, "ωB97M-V": 2.35, "spread": "0.44 eV (22%)"}, "top_eV": {"r²SCAN+rVV10": 1.18, "rev-vdW-DF2": 1.2, "optB88-vdW": 0.81, "HSE06-D3(BJ)": 1.24, "ωB97M-V": 1.44, "spread": "0.63 eV (53%)"}, "reaction_energy_with_the_by_product_in_the_gas_eV": {"r²SCAN+rVV10": 1.98, "rev-vdW-DF2": 1.89, "optB88-vdW": 1.57, "HSE06-D3(BJ)": 1.96, "ωB97M-V": 2.02, "spread": "0.45 eV (23%)"}, "desorption_barrier_of_the_by_product_eV": {"r²SCAN+rVV10": 1.73, "rev-vdW-DF2": 1.62, "optB88-vdW": 1.71, "HSE06-D3(BJ)": 1.57, "ωB97M-V": 1.57, "spread": "0.16 eV (9%)"}, "vibrations": "calculated", "log10_prefactor_per_second_at_250_C": 12.2, "notes_on_the_results": {"doubts": ["A stretch of its way has no located saddle, and a higher one may lie there."]}}, "log10_rate_of_the_fastest_reaction_per_site_per_second": {"r²SCAN+rVV10": [-18.6, -14.5], "rev-vdW-DF2": [-17.8, -13.6, -10.9], "optB88-vdW": [-13.9, -8.3], "HSE06-D3(BJ)": [-18.7, -14.3, -11.4], "ωB97M-V": [-19.5, -15.1, -12.5]}}}, "inhibitor_on_the_clean_surfaces": {"oxidised W": {"cell": "1.46 nm², 105 atoms before the gas, 1×1 k-points and 540 eV", "doubts": ["Some of these results are doubtful; see the notes after them."], "whole_molecule": {"shortest_distances_Å": {"its N to the face's W": 2.44}, "its_most_stretched_bond": "Si–N, by 6%", "bader_charge_of_the_bound_molecule_e": 0.18, "binding_energy_eV": {"r²SCAN+rVV10": -0.9, "rev-vdW-DF2": -0.72, "optB88-vdW": -1.01, "HSE06-D3(BJ)": -0.64, "ωB97M-V": -0.9, "spread": "0.37 eV (41%)"}, "vibrations": "calculated", "desorption": {"log10_prefactor_per_second_at_250_C": 19.6, "log10_rate_constant_per_second": {"r²SCAN+rVV10": [10.7, 12.4, "at once"], "rev-vdW-DF2": [12.9, "at once", "at once"], "optB88-vdW": [9.4, 11.4, 12.7], "HSE06-D3(BJ)": ["at once", "at once", "at once"], "ωB97M-V": [10.7, 12.4, "at once"]}}}, "fastest_reaction_by_r²SCAN+rVV10_at_250_C": {"equation": "O–H* + SiMe₃(NMe₂) → O–SiMe₃* + HNMe₂", "doubts": ["Some of these results are doubtful; see the notes after them."], "sort": "exchange of its NMe₂ with the face's O–H", "vibrations": "calculated and estimated", "notes_on_the_results": {"doubts": ["Its energy rises all the way to its products, with no transition state.", "Another proposed path, which might be lower, came to nothing in DFT."]}}, "other_reactions": [{"equation": "SiMe₃(NMe₂) → SiC₅H₁₅N(H)*, with what it took from the face in brackets", "r²SCAN+rVV10": {"reaction_energy_eV": -1.69}, "notes_on_the_results": {"doubts": ["No barrier was found.", "At 250 °C its product mostly falls back."]}}, {"equation": "SiMe₃(NMe₂) → SiMe₃* + NMe₂*", "doubts": ["Some of these results are doubtful; see the notes after them."], "r²SCAN+rVV10": {"top_eV": 0.03, "reaction_energy_eV": -1.22}, "notes_on_the_results": {"doubts": ["At 250 °C its product mostly falls back.", "Its reaction energy is that of a lower form of the product, to which no way was calculated."]}}], "notes_on_the_results": {"doubts": ["D3's coefficients for W switch near these structures, by a step of about 0.13 eV for each such atom, so HSE06-D3(BJ)'s values are less sure."]}}, "SiOCH": {"cell": "1.45 nm², 109 atoms before the gas, 1×1 k-points and 540 eV", "whole_molecule": {"shortest_distances_Å": {"its N to the face's H": 1.68}, "bader_charge_of_the_bound_molecule_e": 0.08, "binding_energy_eV": {"r²SCAN+rVV10": -0.84, "rev-vdW-DF2": -0.79, "optB88-vdW": -0.98, "HSE06-D3(BJ)": -0.88, "ωB97M-V": -0.82, "spread": "0.19 eV (23%)"}, "vibrations": "calculated", "desorption": {"log10_prefactor_per_second_at_250_C": 18.2, "log10_rate_constant_per_second": {"r²SCAN+rVV10": [9.3, 11.0, 12.2], "rev-vdW-DF2": [9.9, 12.6], "optB88-vdW": [7.6, 9.7, 11.0], "HSE06-D3(BJ)": [8.8, 11.8], "ωB97M-V": [9.5, 11.2, 12.3]}}}, "fastest_reaction_by_r²SCAN+rVV10_at_250_C": {"equation": "O–H* + SiMe₃(NMe₂) → O–SiMe₃* + HNMe₂", "sort": "exchange of its NMe₂ with the face's O–H", "lengths_at_its_top_Å": {"O–H, parting": 1.65, "H–N, forming": 1.05, "Si–O, forming": 2.31}, "barrier_eV": {"r²SCAN+rVV10": 0.56, "rev-vdW-DF2": 0.52, "optB88-vdW": 0.49, "HSE06-D3(BJ)": 0.58, "ωB97M-V": 0.5, "spread": "0.09 eV (16%)"}, "top_eV": {"r²SCAN+rVV10": -0.28, "rev-vdW-DF2": -0.27, "optB88-vdW": -0.49, "HSE06-D3(BJ)": -0.3, "ωB97M-V": -0.32, "spread": "0.22 eV (79%)"}, "vibrations": "calculated", "log10_prefactor_per_second_at_250_C": 11.9}}}, "inhibitor_layers": {"oxidised W": {"form": "a layer of SiC₃H₉ from SiMe₃(NMe₂), held by Si–O bonds, in place of some of the face's H (SiMe₃(NMe₂) + H* → SiC₃H₉* + C₂H₇N)", "doubts": ["Some of these results are doubtful; see the notes after them."], "molecules_in_the_cell": 4, "molecules_per_nm2": 2.7, "height_Å": 3.4, "bonds_to_the_face": {"Si–O": {"for_each_molecule": 1.0, "mean_Å": 1.69}}, "share_of_the_face_hidden_from_above": 0.82, "widest_opening_from_above_Å": 2.3, "widest_opening_with_one_missing_Å": 5.0, "face's_protons_left_in_the_cell": {"O–H": 2}, "energy_of_adding_the_first_eV": {"r²SCAN+rVV10": -1.21, "rev-vdW-DF2": -1.14, "optB88-vdW": -1.3, "HSE06-D3(BJ)": -1.36, "ωB97M-V": -1.24, "spread": "0.22 eV (18%)"}, "loss_by_heat": {"equation": "C₃H₉OSi* + H* → C₃H₁₀OSi", "doubts": ["Some of these results are doubtful; see the notes after them."], "reaction_energy_with_the_by_product_in_the_gas_eV": {"r²SCAN+rVV10": 2.82, "rev-vdW-DF2": 2.44, "HSE06-D3(BJ)": 2.72, "ωB97M-V": 2.91}, "vibrations": "calculated", "log10_rate_per_molecule_per_second": {"r²SCAN+rVV10": [-13.0, -6.8, -2.6], "rev-vdW-DF2": [-8.5, -3.2, 0.4], "optB88-vdW": [-12.2, -6.2, -2.1], "HSE06-D3(BJ)": [-11.8, -5.9, -1.8], "ωB97M-V": [-14.1, -7.7, -3.4], "spread": [5.6, 4.5, 3.8]}, "notes_on_the_results": {"doubts": ["Its energy rises all the way to its products, with no transition state.", "D3's coefficients for W switch near these structures, by a step of about 0.13 eV for each such atom, so HSE06-D3(BJ)'s values are less sure.", "The step C₃H₉OSi* + H* → C₃H₁₀OSi uses up a cell's 2 remaining acidic H, so by itself it can take at most 2 of its 4 molecules, and only thins the layer.", "The layer is crowded, in that its weakest molecule gains 0.7 eV less than a lone one in r²SCAN+rVV10. Any one molecule's loss can relieve that, so a fast loss may only thin the layer."]}}, "loss_by_H₂": {"equation": "C₃H₉Si* + H₂ → C₃H₁₀Si + H*", "doubts": ["Some of these results are doubtful; see the notes after them."], "top_eV": {"r²SCAN+rVV10": 2.24, "rev-vdW-DF2": 2.15, "optB88-vdW": 2.18, "HSE06-D3(BJ)": 2.21, "ωB97M-V": 2.23, "spread": "0.09 eV (4%)"}, "reaction_energy_with_the_by_product_in_the_gas_eV": {"r²SCAN+rVV10": 1.56, "rev-vdW-DF2": 1.42, "optB88-vdW": 1.7, "HSE06-D3(BJ)": 1.56, "ωB97M-V": 1.66, "spread": "0.28 eV (18%)"}, "vibrations": "calculated", "log10_rate_per_molecule_per_second": {"r²SCAN+rVV10": [-23.4, -18.2, -14.6], "rev-vdW-DF2": [-22.4, -17.3, -13.9], "optB88-vdW": [-22.8, -17.7, -14.2], "HSE06-D3(BJ)": [-23.2, -17.9, -14.4], "ωB97M-V": [-23.4, -18.1, -14.6], "spread": [1.0, 0.9, 0.7]}, "notes_on_the_results": {"doubts": ["A stretch of its way has no located saddle, and a higher one may lie there.", "D3's coefficients for W switch near these structures, by a step of about 0.13 eV for each such atom, so HSE06-D3(BJ)'s values are less sure.", "The layer is crowded, in that its weakest molecule gains 0.7 eV less than a lone one in r²SCAN+rVV10. Any one molecule's loss can relieve that, so a fast loss may only thin the layer."]}}, "notes_on_the_results": {"doubts": ["D3's coefficients for W switch near these structures, by a step of about 0.13 eV for each such atom, so HSE06-D3(BJ)'s values are less sure."]}}, "SiOCH": {"form": "a layer of SiC₃H₉ from SiMe₃(NMe₂), held by Si–O bonds, in place of some of the face's H (SiMe₃(NMe₂) + H* → SiC₃H₉* + C₂H₇N)", "doubts": ["Some of these results are doubtful; see the notes after them."], "molecules_in_the_cell": 1, "molecules_per_nm2": 0.7, "height_Å": 3.1, "bonds_to_the_face": {"Si–O": {"for_each_molecule": 1.0, "mean_Å": 1.65}}, "share_of_the_face_hidden_from_above": 0.2, "widest_opening_from_above_Å": 10.4, "face's_protons_left_in_the_cell": {"O–H": 1}, "energy_of_adding_the_first_eV": {"r²SCAN+rVV10": -1.0, "rev-vdW-DF2": -0.94, "optB88-vdW": -1.09, "HSE06-D3(BJ)": -1.1, "ωB97M-V": -1.03, "spread": "0.16 eV (16%)"}, "loss_by_H₂": {"equation": "C₃H₉Si* + H₂ → C₃H₁₀Si + H*", "top_eV": {"r²SCAN+rVV10": 2.55, "rev-vdW-DF2": 2.48, "optB88-vdW": 2.53, "HSE06-D3(BJ)": 2.57, "ωB97M-V": 2.67, "spread": "0.19 eV (7%)"}, "reaction_energy_with_the_by_product_in_the_gas_eV": {"r²SCAN+rVV10": 1.37, "rev-vdW-DF2": 1.31, "optB88-vdW": 1.5, "HSE06-D3(BJ)": 1.38, "ωB97M-V": 1.38, "spread": "0.19 eV (14%)"}, "vibrations": "calculated", "log10_rate_per_molecule_per_second": {"r²SCAN+rVV10": [-27.3, -21.4, -17.4], "rev-vdW-DF2": [-26.5, -20.7, -16.8], "optB88-vdW": [-27.1, -21.2, -17.2], "HSE06-D3(BJ)": [-27.5, -21.5, -17.5], "ωB97M-V": [-28.8, -22.6, -18.4], "spread": [2.3, 1.9, 1.6]}}, "notes_on_the_results": {"doubts": ["The layer that we call full hides 20% of the face, not counting the face's own groups, and has an opening 10.4 Å wide. One more molecule can be added, and only our criterion on its energy stops the layer there."]}}}, "precursor_on_a_full_layer": {"oxidised W": {"cell": "1.46 nm², with 153 atoms in the slab and its layer, 1×1 k-points and a cutoff of 540 eV", "doubts": ["Some of these results are doubtful; see the notes after them."], "not_searched": ["The clean face's reaction Ru(EtCp)₂ → Ru(EtCp)* + EtCp* wasn't searched here.", "The clean face's reaction Ru(EtCp)₂ → C₁₄H₁₇Ru* + H*, by C–H scission wasn't searched here."], "whole_molecule": {"shortest_distances_Å": {"its H to the face's O": 2.46}, "height_of_its_Ru_above_the_undisturbed_layer's_highest_heavy_atom_Å": 1.5, "bader_charge_of_the_bound_molecule_e": 0.0, "binding_energy_eV": {"r²SCAN+rVV10": -0.67, "rev-vdW-DF2": -0.61, "optB88-vdW": -0.88, "HSE06-D3(BJ)": -0.75, "spread": "0.27 eV (40%)"}, "vibrations": "estimated", "desorption": {"log10_prefactor_per_second_at_250_C": 18.2, "log10_rate_constant_per_second": {"r²SCAN+rVV10": [11.6, 12.9, "at once"], "rev-vdW-DF2": [12.3, "at once", "at once"], "optB88-vdW": [9.1, 10.9, 12.0], "HSE06-D3(BJ)": [12.1, 13.1]}}}, "fastest_reaction_by_r²SCAN+rVV10_at_250_C": {"equation": "O–H* + Ru(EtCp)₂ → O–Ru(EtCp)* + EtCpH", "doubts": ["Its way in between the inhibitors wasn't followed all the way from the gas, and may have a higher point.", "Some of these results are doubtful; see the notes after them."], "sort": "exchange of its EtCp with the face's O–H", "lengths_at_its_top_Å": {"O–H, parting": 2.49, "H–C, forming": 1.09, "Ru–O, forming": 2.27}, "barrier_eV": {"rev-vdW-DF2": 3.61, "optB88-vdW": 3.32, "HSE06-D3(BJ)": 3.94}, "top_eV": {"rev-vdW-DF2": 3.0, "optB88-vdW": 2.44, "HSE06-D3(BJ)": 3.2}, "reaction_energy_with_the_by_product_in_the_gas_eV": {"r²SCAN+rVV10": 3.22, "rev-vdW-DF2": 3.32, "optB88-vdW": 3.0, "HSE06-D3(BJ)": 3.28, "spread": "0.32 eV (10%)"}, "desorption_barrier_of_the_by_product_eV": {"r²SCAN+rVV10": 0.82, "rev-vdW-DF2": 0.71, "optB88-vdW": 0.92, "HSE06-D3(BJ)": 0.54, "spread": "0.38 eV (46%)"}, "vibrations": "estimated", "log10_prefactor_per_second_at_250_C": 11.7, "notes_on_the_results": {"doubts": ["Its saddle wasn't followed down to the reactants and the products."]}}, "log10_rate_of_the_fastest_reaction_per_site_per_second": {"rev-vdW-DF2": [-39.2, -32.2, -27.5], "optB88-vdW": [-32.6, -26.9, -23.0], "HSE06-D3(BJ)": [-41.5, -34.1, -29.1]}, "notes_on_the_results": {"doubts": ["D3's coefficients for W switch near these structures, by a step of about 0.13 eV for each such atom, so HSE06-D3(BJ)'s values are less sure."]}}, "SiOCH": {"cell": "1.45 nm², with 121 atoms in the slab and its layer, 1×1 k-points and a cutoff of 540 eV", "whole_molecule": {"shortest_distances_Å": {"its C to the face's H": 2.61}, "height_of_its_Ru_above_the_undisturbed_layer's_highest_heavy_atom_Å": 0.3, "bader_charge_of_the_bound_molecule_e": 0.01, "binding_energy_eV": {"r²SCAN+rVV10": -0.72, "rev-vdW-DF2": -0.67, "optB88-vdW": -0.98, "HSE06-D3(BJ)": -0.82, "ωB97M-V": -0.82, "spread": "0.31 eV (43%)"}, "vibrations": "estimated", "desorption": {"log10_prefactor_per_second_at_250_C": 18.2, "log10_rate_constant_per_second": {"r²SCAN+rVV10": [10.9, 12.4, "at once"], "rev-vdW-DF2": [11.6, 12.9, "at once"], "optB88-vdW": [7.9, 9.9, 11.2], "HSE06-D3(BJ)": [9.7, 11.4, 12.5], "ωB97M-V": [9.7, 11.4, 12.5], "spread": [3.7, 3.0, null]}}}, "fastest_reaction_by_r²SCAN+rVV10_at_250_C": {"equation": "O–H* + Ru(EtCp)₂ → O–Ru(EtCp)* + EtCpH", "sort": "exchange of its EtCp with the face's O–H", "lengths_at_its_top_Å": {"O–H, parting": 1.26, "H–C, forming": 1.35, "Ru–O, forming": 2.14}, "barrier_eV": {"r²SCAN+rVV10": 2.51, "rev-vdW-DF2": 2.48, "optB88-vdW": 2.36, "HSE06-D3(BJ)": 2.73, "ωB97M-V": 2.84, "spread": "0.48 eV (19%)"}, "top_eV": {"r²SCAN+rVV10": 1.79, "rev-vdW-DF2": 1.81, "optB88-vdW": 1.38, "HSE06-D3(BJ)": 1.9, "ωB97M-V": 2.01, "spread": "0.63 eV (35%)"}, "reaction_energy_with_the_by_product_in_the_gas_eV": {"r²SCAN+rVV10": 2.46, "rev-vdW-DF2": 2.47, "optB88-vdW": 2.09, "HSE06-D3(BJ)": 2.47, "ωB97M-V": 2.47, "spread": "0.38 eV (15%)"}, "desorption_barrier_of_the_by_product_eV": {"r²SCAN+rVV10": 1.43, "rev-vdW-DF2": 1.43, "optB88-vdW": 1.5, "HSE06-D3(BJ)": 1.28, "ωB97M-V": 1.28, "spread": "0.22 eV (15%)"}, "vibrations": "estimated", "log10_prefactor_per_second_at_250_C": 12.8}, "log10_rate_of_the_fastest_reaction_per_site_per_second": {"r²SCAN+rVV10": [-24.7, -19.2, -15.8], "rev-vdW-DF2": [-24.7, -19.3, -16.0], "optB88-vdW": [-20.2, -15.6, -12.7], "HSE06-D3(BJ)": [-24.8, -19.7, -16.6], "ωB97M-V": [-25.2, -20.5, -17.4], "spread": [5.0, 4.9, 4.7]}}}, "precursor_on_a_layer_with_one_molecule_missing": {"oxidised W": {"cell": "1.46 nm², with 141 atoms in the slab and its layer, 1×1 k-points and a cutoff of 540 eV", "doubts": ["Some of these results are doubtful; see the notes after them."], "not_searched": ["The clean face's reaction Ru(EtCp)₂ → Ru(EtCp)* + EtCp* wasn't searched here.", "The clean face's reaction Ru(EtCp)₂ → C₁₄H₁₇Ru* + H*, by C–H scission wasn't searched here."], "whole_molecule": {"shortest_distances_Å": {"its H to an inhibitor's H": 2.16}, "height_of_its_Ru_above_the_undisturbed_layer's_highest_heavy_atom_Å": 1.6, "bader_charge_of_the_bound_molecule_e": 0.02, "binding_energy_eV": {"r²SCAN+rVV10": -0.9, "rev-vdW-DF2": -0.8, "optB88-vdW": -1.18, "HSE06-D3(BJ)": -1.02, "spread": "0.38 eV (42%)"}, "vibrations": "estimated", "desorption": {"log10_prefactor_per_second_at_250_C": 18.2, "log10_rate_constant_per_second": {"r²SCAN+rVV10": [8.9, 10.7, 11.9], "rev-vdW-DF2": [10.1, 11.6, 12.7], "optB88-vdW": [5.5, 8.0], "HSE06-D3(BJ)": [7.5, 10.9]}}}, "fastest_reaction_by_r²SCAN+rVV10_at_250_C": {"equation": "O–H* + Ru(EtCp)₂ → O–Ru(EtCp)* + EtCpH", "sort": "exchange of its EtCp with the face's O–H", "reaction_energy_with_the_by_product_in_the_gas_eV": {"r²SCAN+rVV10": 1.67, "rev-vdW-DF2": 1.82, "optB88-vdW": 1.48, "HSE06-D3(BJ)": 1.89, "spread": "0.41 eV (25%)"}, "desorption_barrier_of_the_by_product_eV": "The products lie under 0.1 eV higher apart than where the path ended, which may be a strained state.", "vibrations": "estimated", "notes_on_the_results": {"doubts": ["Its energy rises all the way to its products, with no transition state."]}}, "log10_rate_of_the_fastest_reaction_per_site_per_second": {"r²SCAN+rVV10": [-23.6, -19.4, -16.6], "rev-vdW-DF2": [-26.3, -21.6, -18.4], "optB88-vdW": [-20.5, -16.9, -14.5], "HSE06-D3(BJ)": [-28.2, -23.2, -19.7], "spread": [7.7, 6.3, 5.2]}, "notes_on_the_results": {"doubts": ["D3's coefficients for W switch near these structures, by a step of about 0.13 eV for each such atom, so HSE06-D3(BJ)'s values are less sure."]}}, "SiOCH": "The cell holds one molecule, so this is the clean surface."}, "comparison": {"about": "These are calculated steps on ideal slabs, and no forecast of whether or where a film grows, even where the methods agree. A rule that we built on such steps called 22 of 50 published cases of selective deposition rightly (44%), where always saying “no selectivity” gets 25. What follows comes from the same states as the rates above. The precursor's uptake is how often an empty site gains it for at least a second. Where the bound molecule stays that long, every collision is assumed to count, less any that a calculated saddle before that state turns back. Otherwise it's the collisions times the chance of its likeliest reaction that leaves its central atom there. It has a range where a product can fall back or carry that atom off, or where the whole molecule, if it ignored its neighbours, would fill most sites but leaves within a second, as the further step that uses that state up takes a second or no time. Where r²SCAN+rVV10 has a by-product leave within that second, its calculated exit is the further step, and gives no range. By our own criterion the inhibitor stays where a lone molecule takes the layer's form within 100 s at 100 Pa, and then can't return to the gas within a second. A form that loses an H to a metal, or an acidic one to a bare metallic nitride's N or a metal's adsorbed O (whose hop to the metal is assumed), stays instead unless it's over 0.2 eV uphill in free energy, with that H adsorbed or gone as H₂ at 0.1 Pa, and always where we lack the H's energy. The layer is then taken to be complete, unless heat removes one of its molecules, or takes one over the top of a scission on a metal (other than a β hydrogen's), within a second, which may only thin it, and the precursor then has no rate. Nor has it where a form that wouldn't last crosses such a top, or loses one of two fragments other than H, sooner than it returns to the gas. Otherwise, where no form stays the surface is taken to be clean, though a few molecules may still break there, and where only another form does, whose layer wasn't calculated, the precursor has no rate. A layer is full by our own cut-off on what a further molecule gains, and a missing molecule's site is as it was before the inhibitor came. Further bonds, cross-links and reactions of a molecule's leftover ligands are left out, and only a few sorts of loss were searched. A form that has given off a by-product is assumed not to return, though on a hydroxylated oxide it might, by taking a neighbouring OH's proton.", "the_inhibitor's_fate": {"oxidised W": {"r²SCAN+rVV10": ["stays", "stays", "stays"], "rev-vdW-DF2": ["stays", "stays", "is thinned by heat"], "optB88-vdW": ["stays", "stays", "stays"], "HSE06-D3(BJ)": ["stays", "stays", "stays"], "ωB97M-V": ["stays", "stays", "stays"]}, "SiOCH": {"note": "These leave out its decomposition, which has no calculated rate.", "r²SCAN+rVV10": ["stays", "stays", "stays"], "rev-vdW-DF2": ["stays", "stays", "stays"], "optB88-vdW": ["stays", "stays", "stays"], "HSE06-D3(BJ)": ["stays", "stays", "stays"], "ωB97M-V": ["stays", "stays", "stays"]}}, "log10_of_the_precursor's_uptake_on_oxidised W_over_that_on_SiOCH": {"without the inhibitor": {"r²SCAN+rVV10": ["8.9 to 12.9", 10.7, 9.1], "rev-vdW-DF2": ["8.9 to 11.8", 8.2], "optB88-vdW": ["7.3 to 18.1", 9.1, 7.7], "HSE06-D3(BJ)": ["10.0 to 13.4", 10.9, 9.3]}}, "at_250_C": {"the inhibitor": "By r²SCAN+rVV10, on oxidised W the inhibitor stays, and on SiOCH it stays. On SiOCH one more molecule would still lower the free energy, by about 0.4 eV, so a real layer may be denser, and may block better. On SiOCH the layer that we call full hides only 20% of the face, not counting any groups of the face's own. On SiOCH no rate is given for the layer's loss by heat.", "without the inhibitor": "By r²SCAN+rVV10, on oxidised W the precursor is taken up by reacting (O–H* + Ru(EtCp)₂ → O–Ru(EtCp)* + EtCpH), at about 10^-4 s⁻¹. On oxidised W that reaction may have an easier way than the one that is given, so the rate may be too low. On SiOCH the precursor is taken up by reacting (O–H* + Ru(EtCp)₂ → O–Ru(EtCp)* + EtCpH), at under 10^-10 s⁻¹. On SiOCH part of that reaction's way has no calculated top, so the rate may be too high. Its calculated uptake is at least tenfold faster on oxidised W by all 4 methods."}}}